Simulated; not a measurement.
{"series": "Nb on Zn's site in different crystals", "what_changes": "the host, in order of its band gap", "about": "These values are gathered from the members' own records, and the series may have further members that aren't given here. A pair of members is compared in the methods that have both. The methods disagree on it if two put it in opposite orders, each by more than any stated margin, and it's otherwise too close to tell if one is within that margin. Signs are counted likewise. A percentage is null where the mean size is within the margin. Agreement between methods doesn't show that they're right.", "quantities": [{"quantity": "the donor level, at which it stops being positive, in eV below the conduction-band bottom", "methods_and_checks": ["Each member is one guest atom in a supercell at one k-point, corrected for the cell's size, and usually by a larger cell in r²SCAN, which in narrow gaps has four. With VASP its structures were searched for in PBEsol and relaxed in r²SCAN, with rVV10 where that is named. The hybrids HSE06 and DD-RSH-CAM, in our DFT code, start mainly from those and from each other's, and r²SCAN's levels are set against HSE06's band edges, so the three aren't independent. Spin–orbit coupling is left out. Where an element has several sites, members may be on different ones. A value that isn't settled is left out, and the members' own records have further doubts. On 104 measured levels r²SCAN was 14% of the gap off on average, which passed our mark. It missed on 3d metals on a site and in Ge. On 105 measured levels HSE06 was 13% of the gap off on average, which passed our mark. It missed on 3d metals on a site, on interstitials and in Ge. On 98 measured levels DD-RSH-CAM was 16% of the gap off on average, which passed our mark. It missed on 3d metals on a site, on interstitials, in Ge, on single acceptors, on interstitial hydrogen and on 3d metals. The tests of the method as it's run here weren't blind: the calculation, and our rules for which values count, were refined after results on those cases had been seen, though nothing was fitted to them. In earlier blind tests against measurement, all three passed our mark on hydrogen and missed it on single donors, and r²SCAN passed it on 3d metals and missed it on single acceptors. A level in the gap is never negative, so the tally of signs says nothing here."], "members": [{"member": "ZnO (P6_3mc)", "note": "None is counted, though there may be one, in r²SCAN. It isn't settled in HSE06 and DD-RSH-CAM."}, {"member": "ZnInGaO4 (R3m)", "note": "None is counted, though there may be one, in r²SCAN. It isn't settled in HSE06 and DD-RSH-CAM."}, {"member": "ZnTe (F-43m)", "note": "It was also given starting structures that our other runs suggested, which other members may have lacked.", "r²SCAN+rVV10": 0.87, "HSE06": 0.92, "DD-RSH-CAM": 1.23}, {"member": "ZnSe (F-43m)", "r²SCAN": 0.19, "HSE06": 0.23, "DD-RSH-CAM": 0.58}, {"member": "MgZn7Se8 (F-43m)", "r²SCAN": 0.18, "HSE06": 0.2, "DD-RSH-CAM": 0.57}, {"member": "MgZn3Se4 (P-43m)", "r²SCAN": 0.27, "HSE06": 0.32, "DD-RSH-CAM": 0.69}, {"member": "Zn4SeS3 (P-43m)", "r²SCAN": 0.5, "HSE06": 0.52, "DD-RSH-CAM": 0.8}, {"member": "MgZnSe2 (P-4m2)", "r²SCAN+rVV10": 0.47, "HSE06": 0.49, "DD-RSH-CAM": 0.91}, {"member": "ZnS (F-43m)", "r²SCAN": 0.65, "HSE06": 0.67, "DD-RSH-CAM": 0.95}], "agreement": {"margin": 0.05, "all methods": {"on_each_member's_sign": {"agree": 7, "disagree": 0}, "on_each_pair's_order": {"agree": 18, "disagree": 0, "too_close_to_tell": 3}}, "DD-RSH-CAM against HSE06": {"on_each_member's_sign": {"agree": 7, "disagree": 0}, "on_each_pair's_order": {"agree": 18, "disagree": 0, "too_close_to_tell": 3}, "mean_difference": 0.34, "mean_absolute_difference_as_percent_of_the_mean_size": 71.0, "mean_absolute_difference_in_changes_between_members_as_percent_of_their_mean_size": 20.4}, "r²SCAN against HSE06": {"on_each_member's_sign": {"agree": 5, "disagree": 0}, "on_each_pair's_order": {"agree": 9, "disagree": 0, "too_close_to_tell": 1}, "mean_difference": -0.03, "mean_absolute_difference_as_percent_of_the_mean_size": 7.7, "mean_absolute_difference_in_changes_between_members_as_percent_of_their_mean_size": 6.5}, "r²SCAN+rVV10 against HSE06": {"on_each_member's_sign": {"agree": 2, "disagree": 0}, "on_each_pair's_order": {"agree": 1, "disagree": 0}, "mean_difference": -0.035, "mean_absolute_difference_as_percent_of_the_mean_size": 5.0, "mean_absolute_difference_in_changes_between_members_as_percent_of_their_mean_size": 7.0}}}, {"quantity": "the acceptor level, at which it turns negative, in eV above the valence-band top", "methods_and_checks": ["Each member is one guest atom in a supercell at one k-point, corrected for the cell's size, and usually by a larger cell in r²SCAN, which in narrow gaps has four. With VASP its structures were searched for in PBEsol and relaxed in r²SCAN, with rVV10 where that is named. The hybrids HSE06 and DD-RSH-CAM, in our DFT code, start mainly from those and from each other's, and r²SCAN's levels are set against HSE06's band edges, so the three aren't independent. Spin–orbit coupling is left out. Where an element has several sites, members may be on different ones. A value that isn't settled is left out, and the members' own records have further doubts. On 104 measured levels r²SCAN was 14% of the gap off on average, which passed our mark. It missed on 3d metals on a site and in Ge. On 105 measured levels HSE06 was 13% of the gap off on average, which passed our mark. It missed on 3d metals on a site, on interstitials and in Ge. On 98 measured levels DD-RSH-CAM was 16% of the gap off on average, which passed our mark. It missed on 3d metals on a site, on interstitials, in Ge, on single acceptors, on interstitial hydrogen and on 3d metals. The tests of the method as it's run here weren't blind: the calculation, and our rules for which values count, were refined after results on those cases had been seen, though nothing was fitted to them. In earlier blind tests against measurement, all three passed our mark on hydrogen and missed it on single donors, and r²SCAN passed it on 3d metals and missed it on single acceptors. A level in the gap is never negative, so the tally of signs says nothing here."], "members": [{"member": "ZnO (P6_3mc)", "note": "None is counted, though there may be one, in r²SCAN. It isn't settled in HSE06 and DD-RSH-CAM."}, {"member": "ZnInGaO4 (R3m)", "note": "None is counted, though there may be one, in r²SCAN. It isn't settled in HSE06 and DD-RSH-CAM."}, {"member": "ZnTe (F-43m)", "note": "It was also given starting structures that our other runs suggested, which other members may have lacked.", "r²SCAN+rVV10": 2.05, "HSE06": 2.18, "DD-RSH-CAM": 2.42}, {"member": "ZnSe (F-43m)", "note": "None was found in each method."}, {"member": "MgZn7Se8 (F-43m)", "note": "None was found in each method."}, {"member": "MgZn3Se4 (P-43m)", "note": "None was found in each method."}, {"member": "Zn4SeS3 (P-43m)", "note": "None was found in r²SCAN and HSE06.", "DD-RSH-CAM": 3.61}, {"member": "MgZnSe2 (P-4m2)", "note": "None was found in each method."}, {"member": "MgZnO2 (Pmc2_1)", "note": "None is counted, though there may be one, in each method."}, {"member": "ZnS (F-43m)", "note": "None was found in each method."}]}, {"quantity": "formation energy from the elements at 0 K, with the Fermi level in mid-gap, in eV", "methods_and_checks": ["The guest comes from its element at 0 K, and any atom that it replaces returns to its own, so no compound limits their chemical potentials. The Fermi level is in the middle of HSE06's gap, and each method has its own lowest charge there. The elements have r²SCAN's structures and magnetic orders in each method, but for weak moments and moves worth under 0.05 eV, and any change that r²SCAN found in a larger supercell is added in each. Unless it's noted otherwise, the r²SCAN and rev-vdW-DF2 values are VASP's, shifted by our DFT code's difference from it on single points in r²SCAN. The HSE06 value comes from the same code and supercells as its levels, with no dispersion forces. The rev-vdW-DF2 value comes from single points in VASP on r²SCAN's structures and spins, at each charge within 0.5 eV of the lowest in r²SCAN. HSE06's and rev-vdW-DF2's formation energies haven't been checked against measurements."], "members": [{"member": "ZnO (P6_3mc)", "r²SCAN": -3.38, "rev-vdW-DF2": -3.23}, {"member": "ZnInGaO4 (R3m)", "note": "HSE06's value rests on elemental Nb, and a hybrid is poorly suited to a metal with partly filled d bands.", "r²SCAN": -5.26, "HSE06": -5.26, "rev-vdW-DF2": -5.07}, {"member": "ZnTe (F-43m)", "note": "HSE06's value rests on elemental Nb, and a hybrid is poorly suited to a metal with partly filled d bands. It was also given starting structures that our other runs suggested, which other members may have lacked.", "r²SCAN+rVV10": 2.2, "HSE06": 2.27, "rev-vdW-DF2": 2.65}, {"member": "ZnSe (F-43m)", "note": "HSE06's value rests on elemental Nb, and a hybrid is poorly suited to a metal with partly filled d bands.", "r²SCAN": 1.48, "HSE06": 1.49, "rev-vdW-DF2": 1.96}, {"member": "MgZn7Se8 (F-43m)", "note": "HSE06's value rests on elemental Nb, and a hybrid is poorly suited to a metal with partly filled d bands.", "r²SCAN": 1.41, "HSE06": 1.42, "rev-vdW-DF2": 1.94}, {"member": "MgZn3Se4 (P-43m)", "note": "HSE06's value rests on elemental Nb, and a hybrid is poorly suited to a metal with partly filled d bands.", "r²SCAN": 1.43, "HSE06": 1.42, "rev-vdW-DF2": 1.93}, {"member": "Zn4SeS3 (P-43m)", "note": "HSE06's value rests on elemental Nb, and a hybrid is poorly suited to a metal with partly filled d bands.", "r²SCAN": 1.41, "HSE06": 1.4, "rev-vdW-DF2": 1.89}, {"member": "MgZnSe2 (P-4m2)", "note": "HSE06's value rests on elemental Nb, and a hybrid is poorly suited to a metal with partly filled d bands.", "r²SCAN+rVV10": 1.5, "HSE06": 1.46, "rev-vdW-DF2": 1.96}, {"member": "MgZnO2 (Pmc2_1)", "note": "HSE06's value rests on elemental Nb, and a hybrid is poorly suited to a metal with partly filled d bands.", "r²SCAN": -2.32, "HSE06": -2.29, "rev-vdW-DF2": -2.2}, {"member": "ZnS (F-43m)", "note": "HSE06's value rests on elemental Nb, and a hybrid is poorly suited to a metal with partly filled d bands.", "r²SCAN": 1.39, "HSE06": 1.39, "rev-vdW-DF2": 1.83}], "agreement": {"margin": 0.1, "all methods": {"on_each_member's_sign": {"agree": 10, "disagree": 0}, "on_each_pair's_order": {"agree": 28, "disagree": 0, "too_close_to_tell": 15}}, "HSE06 against rev-vdW-DF2": {"on_each_member's_sign": {"agree": 9, "disagree": 0}, "on_each_pair's_order": {"agree": 21, "disagree": 0, "too_close_to_tell": 15}, "mean_difference": -0.399, "mean_absolute_difference_as_percent_of_the_mean_size": 16.8, "mean_absolute_difference_in_changes_between_members_as_percent_of_their_mean_size": 6.8}, "r²SCAN against rev-vdW-DF2": {"on_each_member's_sign": {"agree": 8, "disagree": 0}, "on_each_pair's_order": {"agree": 18, "disagree": 0, "too_close_to_tell": 10}, "mean_difference": -0.361, "mean_absolute_difference_as_percent_of_the_mean_size": 14.4, "mean_absolute_difference_in_changes_between_members_as_percent_of_their_mean_size": 6.3}, "r²SCAN+rVV10 against rev-vdW-DF2": {"on_each_member's_sign": {"agree": 2, "disagree": 0}, "on_each_pair's_order": {"agree": 1, "disagree": 0}, "mean_difference": -0.455, "mean_absolute_difference_as_percent_of_the_mean_size": 19.7, "mean_absolute_difference_in_changes_between_members_as_percent_of_their_mean_size": 1.4}}}]}